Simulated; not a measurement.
{"formula": "Cr2O3", "space_group": "R-3c", "property": "the elastic constants, and the bulk, shear and Young's moduli", "method": {"name": "small strains, starting from the crystal as relaxed in revPBE", "program": "our DFT code", "run_in": "revPBE", "as_run": ["Our DFT code strained the relaxed crystal, in revPBE."], "in_general": "The cell is strained slightly along each independent direction, its atoms are relaxed, and the elastic constants are read from the stresses, in the ground state's own method and magnetic order. The moduli are Hill's means for a dense polycrystal at 0 K. They say how a perfect crystal gives at first, and nothing of when it yields or breaks. Our DFT code, VASP or ABINIT gives the forces and stresses, and our own scripts fit the constants to them. Outside our DFT code they also relax the atoms, and they correct VASP's stress for its cutoff."}, "notes": ["Our DFT code strained the relaxed crystal, in revPBE."], "values": {"bulk_modulus_in_GPa": 196, "shear_modulus_in_GPa": 99, "Young's_modulus_in_GPa": 254}, "structure": {"cell": {"a": 4.983, "c": 13.867}, "sites": [["Cr", "12c", 0, 0, 0.1543], ["O", "18e", 0.3098, 0, 0.25]], "relaxed_in": "revPBE", "starting_structure": "a measured one from the Crystallography Open Database"}, "notes_on_the_results": {"notes": ["Elastic constants in GPa (atoms relaxed under strains of about 1%, x along a and y in the plane of a and b): C₁₁ = 300, C₁₂ = 120, C₁₃ = 154, C₃₃ = 309, C₄₄ = 135, C₁₄ = −24.2.", "A polycrystal, by Hill's mean: bulk modulus 196 GPa, shear modulus 98.9 GPa, Young's modulus 254 GPa, Poisson's ratio 0.28."]}, "run_times": {"this_calculation": ["Our DFT code, revPBE relaxation in a fixed cell for the elastic constants, 4 runs (10 atoms, 6×6×6 k-mesh, spin-polarised): from 24 s (5 steps) to 33 s (4 steps) on 16 vCPUs (Intel Xeon), summing to 1.8 min.", "Our DFT code, revPBE relaxation in a fixed cell for the elastic constants (10 atoms, 6×6×6 k-mesh, spin-polarised, 1 step): 11 s on 4 vCPUs (Intel Xeon).", "Together these used 30 vCPU-minutes."]}}